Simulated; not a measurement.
{"material": "amorphous SiO₂/largely crystalline HfO₂ with an oxide layer of 75% Sr and 25% Al", "family": "dipole layers between amorphous silica and largely crystalline hafnia", "design": {"dopant": "Al", "codopant": "Sr", "share": 75}, "added_cations_1e14_per_cm2": {"Al": 1.81, "Sr": 5.44}, "method": "Learned potentials made this structure. NEP89 quenched the two films, and PET-MAD relaxed them, and then, with every mass set to 25 u, melted the middle of the stack at 5000 K, held it at 3200 K for 4.5 ps, cooled it to 1400 K in 9 ps and then to 100 K, and relaxed it. r²SCAN at 500 eV (PAW, Γ point, dipole correction) then relaxed it for up to 12 steps, towards 0.12 eV/Å. Atoms tagged 0 stayed where the potentials put them, and those tagged 2 moved as one body. The undoped stacks' and crystalline oxides' values were calculated beforehand in the DFT code, with the same PAW files. A threshold shift is the vacuum step of a blank, which is the same stack with a layer of HfO₂, less this stack's.", "check_against_measurements": "This method missed its check: for six elements, differences between mean shifts were 0.32 V off, where 0.25 was allowed and predicting no change gives 0.44. That supports a large change's direction, and not its size. The other quantities are unchecked. Measured with Al alone, in other stacks: +40 mV for each 10¹⁴/cm² (Suarez-Segovia et al., IEEE Electron Device Letters), and +0.12 V for 0.56 nm of its oxide (Zheng et al., IEEE Transactions on Electron Devices, 2022). Measured with Sr alone, in other stacks: the most negative of five caps of unknown dose (Kirsch et al., Applied Physics Letters, 2008), whose shifts were 0.25 to 0.6 V in size (Sivasubramani et al., VLSI Symposium 2007).", "limits": "There is no silicon channel, gate metal or fixed charge, and the layer was put at the interface by hand. The potentials have no explicit long-range electrostatics. PET-MAD's energies favour large dipoles more than r²SCAN's do, so it probably exaggerates differences between layers. The slab's free faces can set its gap. The melt's height is fixed by an assumed volume for each oxide, which the added thickness mostly repeats.", "note": "This is one small glass. Its step scatters from glass to glass by 0.6 to 1.2 V, depending on the layer, so only the mean of many is a prediction. A state's shares are as the DFT code divides it among the atoms, and another division would give other shares.", "zero_of_the_shifts": "The blank only adds HfO₂ to HfO₂, which should shift nothing, yet its vacuum step lies 0.26 ± 0.05 V from that of the stack with no layer, for an unknown cause. So the zero of these shifts is unsure by about that much, and those from the blank were mostly more negative than the measured ones.", "threshold_shift_of_all_cells_V": {"mean": -0.864, "standard_error": 0.083, "cells": 128, "mean_from_the_stack_with_no_layer": -0.599}, "r2SCAN": {"vacuum_step_hafnia_less_silica_eV": -1.636, "slab_gap_eV": 3.035, "highest_filled_state_shares": {"O": 0.94, "Si": 0.06, "Hf": 0.0, "Sr": 0.0, "Al": 0.0}, "lowest_empty_state_shares": {"O": 0.41, "Si": 0.0, "Hf": 0.59, "Sr": 0.0, "Al": 0.0}, "threshold_shift_V": 0.241, "largest_force_left_eV_per_angstrom": 0.113, "dopants": {"Al": {"effective_coordination_number": 4.38, "oxygen_bond_angstrom": 1.809, "share_of_its_oxygens_on_Si": 0.44, "share_of_its_oxygens_on_Hf": 0.78}, "Sr": {"effective_coordination_number": 5.15, "oxygen_bond_angstrom": 2.522, "share_of_its_oxygens_on_Si": 0.67, "share_of_its_oxygens_on_Hf": 0.42}}, "Si_O_Si_bridges": 41, "oxygens_on_one_Si": 14, "O_O_bonds": 0}, "structure_from_the_learned_potentials": {"cell_angstrom": [10.5, 10.5, 29.0], "elements": "O O Si O Si O O O O O Si Si O O O O O O O Si O O Si O O O O O Si O O O O Si O Si O Si O O Si O O O Si O O O Si O Si Si Si Si Si O O O O O O O O O Si Si Si Si O Si O Si O O O Hf O O O O O O O Hf Hf O O O O O Hf Hf O O O O O O Hf Hf O O Hf O Hf O O Hf Hf O Hf Hf O O Hf O Hf O O Hf O O O O O O Hf O Hf O O Hf O O O Hf O Hf Hf O O Hf Hf O O Sr O O Sr Sr O Sr Sr O O O Sr O O Al Al", "tags": "11101100100001111100010011001010101110101001101101000000001100000111111121221212111222211121221111211111122112211222122221212222112211121122211211111111111111111", "positions_angstrom": [[2.122, 3.504, 12.044], [10.161, 4.294, 9.586], [1.304, 0.71, 9.353], [2.556, 7.418, 8.768], [8.88, 4.552, 10.634], [3.277, 9.357, 15.381], [2.048, 0.667, 7.941], [3.734, 3.728, 6.007], [1.326, 9.652, 9.896], [0.396, 8.59, 7.723], [4.088, 7.032, 8.417], [5.14, 9.681, 6.888], [4.251, 5.845, 7.33], [0.577, 1.374, 12.626], [3.139, 6.688, 15.535], [5.73, 10.213, 12.664], [0.29, 7.348, 10.04], [1.09, 5.852, 12.017], [7.866, 5.01, 7.618], [4.957, 4.532, 6.692], [5.914, 10.472, 8.09], [8.233, 0.031, 9.34], [1.022, 4.642, 8.581], [4.654, 8.32, 7.628], [10.318, 1.348, 9.537], [6.343, 9.146, 10.334], [7.579, 8.41, 7.919], [7.849, 2.363, 8.358], [6.272, 8.87, 12.005], [9.134, 9.117, 5.846], [7.714, 8.52, 12.601], [1.551, 3.405, 7.669], [7.433, 4.383, 9.903], [1.189, 8.236, 9.071], [6.819, 4.051, 14.112], [10.412, 6.874, 11.543], [5.144, 7.699, 12.097], [7.139, 3.821, 8.438], [3.691, 5.49, 11.806], [9.204, 5.132, 5.475], [2.239, 4.953, 11.348], [6.347, 9.361, 5.813], [3.873, 10.435, 6.215], [2.154, 4.928, 9.714], [3.281, 5.199, 16.199], [7.524, 7.031, 5.732], [6.29, 5.414, 11.929], [9.665, 0.88, 7.034], [2.306, 0.413, 6.357], [2.272, 1.487, 10.423], [7.704, 5.474, 6.07], [7.001, 9.549, 8.913], [0.225, 5.644, 5.863], [2.143, 3.384, 6.127], [7.676, 8.526, 6.293], [5.615, 3.677, 7.908], [6.231, 4.824, 5.663], [2.024, 1.841, 5.624], [4.91, 6.564, 9.746], [8.445, 3.675, 11.991], [0.423, 7.21, 5.407], [0.58, 5.734, 7.456], [1.295, 9.807, 5.691], [1.266, 4.502, 5.298], [0.193, 8.676, 6.132], [5.052, 6.266, 11.361], [6.846, 3.953, 12.493], [9.037, 1.199, 8.395], [9.067, 6.017, 11.282], [3.313, 8.099, 16.323], [3.187, 1.298, 12.876], [1.951, 1.861, 12.026], [9.245, 6.93, 21.867], [2.119, 8.119, 17.5], [7.496, 9.683, 23.641], [5.748, 8.394, 23.261], [3.9, 0.342, 19.957], [2.25, 4.41, 21.677], [8.918, 8.198, 17.649], [4.0, 2.0, 23.7], [7.531, 5.665, 16.379], [4.803, 4.632, 15.996], [3.913, 8.222, 19.623], [9.252, 3.152, 23.265], [0.497, 0.566, 22.167], [5.754, 4.402, 21.68], [0.501, 2.0, 23.694], [7.184, 8.421, 15.505], [0.555, 0.319, 20.04], [5.365, 2.756, 18.755], [9.246, 8.395, 23.26], [8.984, 9.486, 19.376], [3.993, 9.684, 23.635], [7.497, 7.243, 23.688], [0.264, 3.233, 19.522], [2.944, 5.531, 17.834], [7.83, 3.313, 19.265], [7.085, 8.408, 19.124], [7.497, 5.811, 22.161], [7.255, 1.711, 18.193], [5.723, 0.259, 17.88], [10.245, 7.191, 15.484], [5.564, 9.599, 19.606], [10.093, 5.395, 17.738], [2.099, 9.428, 19.472], [3.995, 7.245, 23.687], [3.997, 4.44, 23.633], [2.124, 4.453, 19.55], [8.926, 8.307, 14.332], [0.493, 9.686, 23.632], [3.996, 5.814, 22.161], [7.0, 7.372, 17.185], [7.644, 5.672, 20.093], [7.502, 1.998, 23.702], [3.998, 0.566, 22.173], [0.499, 4.441, 23.628], [0.154, 7.275, 17.409], [5.751, 9.653, 21.682], [2.248, 6.933, 21.863], [5.752, 3.149, 23.268], [2.25, 1.681, 21.879], [7.335, 0.335, 20.045], [5.747, 6.927, 21.871], [9.101, 0.638, 18.203], [2.245, 9.656, 21.677], [9.25, 4.406, 21.678], [2.25, 3.152, 23.263], [5.751, 1.677, 21.886], [3.93, 1.489, 17.906], [7.153, 2.767, 16.557], [9.248, 1.681, 21.881], [7.499, 0.564, 22.174], [0.616, 5.715, 20.071], [5.752, 5.967, 18.343], [3.98, 5.404, 20.051], [2.246, 8.397, 23.256], [0.307, 8.428, 19.265], [6.031, 4.464, 19.592], [0.497, 5.816, 22.155], [7.502, 4.439, 23.636], [9.242, 9.656, 21.681], [9.358, 4.685, 19.515], [0.59, 1.638, 18.323], [0.498, 7.245, 23.683], [5.784, 2.84, 12.066], [1.391, 0.474, 14.943], [2.225, 4.253, 15.485], [10.227, 8.036, 12.598], [4.069, 3.237, 14.007], [4.845, 1.06, 10.95], [4.735, 7.901, 17.187], [5.466, 10.296, 15.088], [10.294, 4.259, 15.508], [2.146, 0.272, 17.937], [4.017, 1.632, 16.005], [9.595, 10.036, 14.382], [9.469, 10.367, 11.814], [2.498, 2.787, 18.554], [0.298, 2.136, 16.492], [4.179, 6.72, 18.654], [6.575, 4.297, 15.836]]}, "structure_after_r2SCAN": {"cell_angstrom": [10.5, 10.5, 29.0], "elements": "O O Si O Si O O O O O Si Si O O O O O O O Si O O Si O O O O O Si O O O O Si O Si O Si O O Si O O O Si O O O Si O Si Si Si Si Si O O O O O O O O O Si Si Si Si O Si O Si O O O Hf O O O O O O O Hf Hf O O O O O Hf Hf O O O O O O Hf Hf O O Hf O Hf O O Hf Hf O Hf Hf O O Hf O Hf O O Hf O O O O O O Hf O Hf O O Hf O O O Hf O Hf Hf O O Hf Hf O O Sr O O Sr Sr O Sr Sr O O O Sr O O Al Al", "tags": "11101100100001111100010011001010101110101001101101000000001100000111111121221212111222211121221111211111122112211222122221212222112211121122211211111111111111111", "positions_angstrom": [[2.155, 3.529, 11.988], [10.182, 4.289, 9.576], [1.268, 0.706, 9.326], [2.556, 7.418, 8.768], [8.91, 4.574, 10.599], [3.36, 9.407, 15.065], [2.048, 0.667, 7.941], [3.734, 3.728, 6.007], [1.314, 9.656, 9.889], [0.396, 8.59, 7.723], [4.088, 7.032, 8.417], [5.14, 9.681, 6.888], [4.251, 5.845, 7.33], [0.587, 1.44, 12.537], [3.19, 6.742, 15.188], [5.797, 10.276, 12.519], [0.291, 7.307, 9.989], [1.084, 5.86, 12.01], [7.866, 5.01, 7.618], [4.957, 4.532, 6.692], [5.914, 10.472, 8.09], [8.209, 0.044, 9.353], [1.022, 4.642, 8.581], [4.654, 8.32, 7.628], [10.288, 1.347, 9.53], [6.312, 9.082, 10.276], [7.579, 8.41, 7.919], [7.849, 2.363, 8.358], [6.308, 8.888, 11.942], [9.134, 9.117, 5.846], [7.766, 8.564, 12.498], [1.551, 3.405, 7.669], [7.456, 4.423, 9.881], [1.189, 8.236, 9.071], [6.735, 3.932, 13.897], [10.428, 6.896, 11.505], [5.196, 7.712, 12.113], [7.139, 3.821, 8.438], [3.692, 5.542, 11.8], [9.204, 5.132, 5.475], [2.251, 4.992, 11.328], [6.347, 9.361, 5.813], [3.873, 10.435, 6.215], [2.164, 4.952, 9.698], [3.287, 5.258, 15.861], [7.524, 7.031, 5.732], [6.293, 5.41, 11.849], [9.653, 0.865, 7.039], [2.306, 0.413, 6.357], [2.246, 1.537, 10.33], [7.704, 5.474, 6.07], [7.001, 9.549, 8.913], [0.225, 5.644, 5.863], [2.143, 3.384, 6.127], [7.676, 8.526, 6.293], [5.615, 3.677, 7.908], [6.231, 4.824, 5.663], [2.024, 1.841, 5.624], [4.913, 6.591, 9.741], [8.479, 3.657, 11.916], [0.423, 7.21, 5.407], [0.58, 5.734, 7.456], [1.295, 9.807, 5.691], [1.266, 4.502, 5.298], [0.193, 8.676, 6.132], [5.06, 6.297, 11.348], [6.841, 3.909, 12.289], [9.022, 1.196, 8.39], [9.08, 6.027, 11.286], [3.354, 8.143, 15.991], [3.207, 1.28, 12.718], [1.964, 1.896, 11.926], [9.231, 7.006, 21.499], [2.153, 8.18, 17.162], [7.482, 9.759, 23.273], [5.734, 8.47, 22.893], [3.896, 0.396, 19.598], [2.236, 4.487, 21.31], [8.965, 8.107, 17.424], [3.986, 2.076, 23.332], [7.568, 5.641, 16.107], [4.81, 4.677, 15.74], [3.911, 8.268, 19.294], [9.238, 3.228, 22.898], [0.483, 0.643, 21.799], [5.74, 4.478, 21.313], [0.487, 2.077, 23.326], [7.212, 8.457, 15.313], [0.535, 0.37, 19.685], [5.371, 2.786, 18.458], [9.232, 8.471, 22.892], [9.02, 9.52, 19.048], [3.979, 9.761, 23.267], [7.483, 7.319, 23.32], [0.268, 3.282, 19.233], [2.899, 5.613, 17.484], [7.826, 3.352, 18.92], [7.088, 8.455, 18.814], [7.483, 5.888, 21.793], [7.271, 1.722, 17.884], [5.72, 0.3, 17.544], [10.316, 7.178, 15.267], [5.564, 9.636, 19.25], [10.158, 5.327, 17.389], [2.116, 9.491, 19.121], [3.981, 7.321, 23.319], [3.984, 4.516, 23.265], [2.092, 4.526, 19.189], [8.987, 8.354, 14.213], [0.479, 9.762, 23.264], [3.982, 5.89, 21.793], [7.032, 7.354, 16.93], [7.642, 5.728, 19.716], [7.488, 2.074, 23.334], [3.984, 0.643, 21.805], [0.485, 4.517, 23.261], [0.228, 7.229, 17.178], [5.737, 9.729, 21.315], [2.234, 7.009, 21.495], [5.738, 3.225, 22.9], [2.236, 1.757, 21.511], [7.33, 0.387, 19.694], [5.733, 7.003, 21.503], [9.109, 0.65, 17.856], [2.231, 9.733, 21.309], [9.236, 4.482, 21.31], [2.236, 3.228, 22.895], [5.737, 1.754, 21.518], [3.929, 1.558, 17.613], [7.124, 2.748, 16.257], [9.234, 1.757, 21.514], [7.485, 0.64, 21.806], [0.59, 5.809, 19.691], [5.73, 5.998, 18.015], [3.958, 5.465, 19.694], [2.232, 8.473, 22.889], [0.353, 8.486, 18.957], [6.027, 4.5, 19.251], [0.483, 5.892, 21.788], [7.488, 4.515, 23.268], [9.228, 9.732, 21.313], [9.343, 4.705, 19.15], [0.599, 1.707, 18.001], [0.484, 7.321, 23.315], [5.818, 2.814, 11.749], [1.494, 0.5, 14.763], [2.257, 4.304, 15.13], [10.266, 8.103, 12.502], [4.141, 3.232, 13.775], [4.803, 1.006, 10.763], [4.757, 7.941, 16.885], [5.539, 10.378, 14.914], [10.334, 4.294, 15.115], [2.139, 0.339, 17.584], [4.019, 1.687, 15.72], [9.644, 10.082, 14.305], [9.408, 10.487, 11.781], [2.492, 2.855, 18.227], [0.305, 2.214, 16.19], [4.168, 6.77, 18.318], [6.566, 4.298, 15.59]]}, "run_times": ["melt and quench of 2 cells with the learned potential PET-MAD, 64 runs (161 atoms): 2,512 to 5,317 s each on 4 vCPUs (AMD EPYC, Intel Xeon).", "r²SCAN relaxation, 128 runs (161 atoms): 124 to 1,238 s each on 16 vCPUs (AMD EPYC, Intel Xeon).", "HSE06 single point, 4 runs (161 atoms): 548 to 778 s each on 16 vCPUs (AMD EPYC, Intel Xeon)."]}